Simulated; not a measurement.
{"formula": "Cs2InV2F7", "space_group": "I4/mmm", "property": "relaxed structure and formation energy", "method": {"name": "r²SCAN+U (U = 1 eV on V)", "program": "dft", "known_error": "On oxides and halides with a U in our tests, it missed measured formation enthalpies by 0.03 eV per atom and volumes by 1% on average. Its competing phases and elements may have used any of our builds. Put on one zero, their energies agreed within 0.13 meV per atom in nine of ten, but about one magnetic run in fifty ended in another state."}, "notes": ["A learned potential took the relaxation's first steps, and DFT finished it. No distortion of lower symmetry was looked for, except any that an order of spins or orbitals brings, so the crystal may be unstable against one.", "The hull is built from a list of measured and predicted phases of these elements, in the same method. Most of those were relaxed by a learned potential and then loosely by DFT, which in a few left the potential's cell as it was.", "The energies of the metals with a U, and of O₂, F₂ and Cl₂, each have a shift that is fitted to measured formation enthalpies.", "In our tests on fluorides of Cr and Co, the method favoured the metal's higher valence by about 0.2 eV per metal atom, which bears on the energy above the hull.", "A label such as F1 counts that element's sites, in the structure's order.", "The formation energy is relative to bcc Cs, tetragonal In, V's fitted energy and F₂'s fitted energy.", "Our list of phases has no other structure of this formula, so none was compared.", "Its gap is called direct or indirect in the zone of the magnetic cell, which is twice as large as the crystal's primitive cell and folds its bands.", "In our tests on five chlorides and bromides, the gap in r²SCAN with a U was up to 1.5 eV too narrow. We have tested no fluoride, whose gap may be several eV too narrow.", "r²SCAN+U can choose the wrong magnetic order, or give one to a crystal that really has none."], "structure": {"cell": {"a": 4.234, "c": 23.192}, "sites": [["Cs", "4e", 0, 0, 0.1855], ["In", "2a", 0, 0, 0], ["V", "4e", 0, 0, 0.4098], ["F", "2b", 0, 0, 0.5], ["F", "4e", 0, 0, 0.32], ["F", "8g", 0, 0.5, 0.0905]], "relaxed_in": "r²SCAN+U (U = 1 eV on V)", "before_relaxation": {"source": "a calculated one from the Alexandria database", "space_group": "I4/mmm", "cell": {"a": 4.313, "c": 23.543}, "sites": [["Cs", "4e", 0, 0, 0.185], ["In", "2a", 0, 0, 0], ["V", "4e", 0, 0, 0.4095], ["F", "2b", 0, 0, 0.5], ["F", "4e", 0, 0, 0.3191], ["F", "8g", 0, 0.5, 0.0905]]}}, "values": {"formation_energy_eV_per_atom": -2.802, "energy_above_hull_meV_per_atom": 96, "band_gap_eV": 2.0, "gap_is_direct": true, "least_direct_gap_eV": 2.0, "density_g_per_cm3": 4.92, "volume_Å3_per_atom": 17.32, "magnetic_order": "antiferromagnetic", "kind_of_order_is_decided_in_this_method": true, "net_moment_μB_per_formula_unit": 0.0, "dimensions_of_bonding": 3, "is_polar": false, "nearest_neighbours_Å": {"V–F": 2.08, "In–F": 2.98, "Cs–F": 3.0}, "neighbours": {"Cs": "9 F (4 at 3.00, 4 at 3.06 and 1 at 3.12 Å)", "In": "12 F (8 at 2.98 and 4 at 2.99 Å) [InF₁₂ cuboctahedron]", "V": "6 F (1 at 2.08, 1 at 2.09 and 4 at 2.12 Å) [VF₆ octahedron]", "F1": "2 V at 2.09 Å (180° apart) and 4 In at 2.99 Å", "F2": "1 V at 2.08 Å and 5 Cs (4 at 3.00 and 1 at 3.12 Å)", "F3": "2 V at 2.12 Å (180° apart), 2 In at 2.98 Å and 2 Cs at 3.06 Å"}, "shortest_distances_of_other_pairs_Å": {"In–V": 3.65, "Cs–V": 3.72}, "lowest_mixture_of_other_formulas": [{"formula": "CsV2F6", "space_group": "Fd-3m", "share_of_atoms": 0.375, "formation_energy_eV_per_atom": -3.189, "structure_is_from": "our own calculations"}, {"formula": "Cs2VF5", "space_group": "P4/mmm", "share_of_atoms": 0.333, "formation_energy_eV_per_atom": -3.203, "structure_is_by_analogy": true}, {"formula": "CsVF3", "space_group": "P6_3/mmc", "share_of_atoms": 0.208, "formation_energy_eV_per_atom": -3.048, "structure_is_by_analogy": true}, {"formula": "In", "share_of_atoms": 0.083}], "energy_above_that_mixture_meV_per_atom": 96}, "notes_on_the_results": {"notes": ["Through its 12 F, In shares faces with 4 In and 8 V, and corners with 4 In. Through its 6 F, V shares faces with 4 In, and corners with 5 V (V–F–V 180°). That count leaves out Cs.", "Occupations of the d shells' natural orbitals, out of 1 for each spin, with U = 1 eV on V: V, majority 0.99 × 3, 0.11, 0.10 and minority 0.10, 0.09, 0.04 × 3."]}, "run_times": {"relaxation_and_ground_state": ["The learned potential PET-OMat, first guess at the structure, which DFT may not use (12 atoms): 7 s on 4 vCPUs (AMD EPYC).", "r²SCAN+U single point, 12 runs (spin-polarised): from 10 s (12 atoms, 49 k-points) to 56 s (12 atoms, 200 k-points) on 4 vCPUs (Intel Xeon), summing to 4.8 min.", "r²SCAN+U single point, 3 runs (24 atoms, spin-polarised): from 9 s (36 k-points, light settings) to 22 s (100 k-points) on 16 vCPUs (Intel Xeon), summing to 43 s.", "r²SCAN+U relaxation (12 atoms, 49 k-points, spin-polarised, 7 steps): 31 s on 4 vCPUs (Intel Xeon).", "r²SCAN+U single point (12 atoms, 49 k-points, light settings): 16 s on 4 vCPUs (Intel Xeon).", "r²SCAN+U single point with band energies, 3 runs (24 atoms, 100 k-points, spin-polarised): from 35 s (bands at 24 k-points) to 56 s (bands at 49 k-points) on 16 vCPUs (Intel Xeon), summing to 2.2 min.", "Together these used 69 vCPU-minutes."]}}